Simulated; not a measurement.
{"formula": "Ag4Ga", "space_group": "Fdd2", "property": "optical response and colour of a metal", "method": {"name": "r²SCAN", "program": "dft", "known_error": "In our tests on 21 metals, its reflectance near 633 nm missed the measured one by 4 percentage points in the median, but by 19 to 28 in copper, TiN and AuAl₂, and in an earlier test by 38 in VN."}, "notes": ["The spectrum is that of independent particles, without local fields or spin–orbit coupling. The free electrons' damping isn't calculated, but taken as 0.1 eV. The transitions between bands are smeared by 0.1 eV, and their lifetimes, which would smooth peaks and dips, are left out.", "A reflectance is a flat surface's at normal incidence, and the colour is that of its mirror reflection in daylight. They and ε are means over polarisations. The film is free-standing and has that mean ε, and the sunlight is AM1.5G. The sphere is far smaller than the wavelength, and a value for a range is a mean over photon energy.", "r²SCAN puts the filled d bands of Ag too high, so any transitions from them begin too low, in a true metal by some tenths of an eV.", "The lowest plasmon is taken as the first energy at which ε₁ rises through zero with an ε₂ under 2, or under 5 if that zero is sharp.", "The remaining notes are on the crystal's structure and ground state.", "Another structure of this formula, one from Alexandria in space group I4/m, lies 10 meV per atom below the crystal."], "structure": {"cell": {"a": 9.867, "b": 13.567, "c": 5.118}, "sites": [["Ag", "16b", 0.0386, 0.1985, 0], ["Ag", "16b", 0.0468, 0.0999, 0.5137], ["Ga", "8a", 0, 0, 0.0584]], "relaxed_in": "r²SCAN", "starting_structure": "a calculated one from the Alexandria database"}, "values": {"unscreened_plasma_energy_of_free_electrons_eV": 6.25, "least_unscreened_plasma_energy_over_polarisations_eV": 5.84, "polarisation_of_plasmon_and_onset": "along c", "lowest_plasmon_eV": null, "interband_onset_eV": null, "reflectance_percent": {"450 nm": 71, "550 nm": 77, "633 nm": 76, "650 nm": 76}, "permittivity_at_633_nm": {"ε1": -19, "ε2": 17}, "interband_ε2": {"0.5 eV": 76, "0.75 eV": 63, "1 eV": 62, "1.25 eV": 36, "1.5 eV": 23, "2 eV": 16, "3 eV": 6.2, "5 eV": 3.7}, "plasmonic_quality_−ε1/ε2_at_633_nm": 1.1, "colour_CIELAB": {"L*": 90, "a*": -1, "b*": 4, "C*": 5}, "sunlight_absorbed_by_an_opaque_piece_percent": 22, "daylight_through_a_10_nm_film_percent": 27, "width_of_hyperbolic_range_eV": 0.0, "absorption_of_a_small_sphere_in_water_um2_per_um3": {"400 to 700 nm": 17, "700 to 1350 nm": 2.5}, "mean_interband_ε2_from_800_to_2500_nm": 51}, "ground_state": {"method": "r²SCAN", "program": "dft", "energy_above_hull_meV_per_atom": 31, "magnetic_order": "none"}, "notes_on_the_results": {"notes": ["The free electrons' plasma energy is 6.25 eV (5.8 along a, 6.4 along b and 6.5 along c). The plasmon is given for light polarised along c, where the crystal conducts best. That polarisation's ε₁ first rises through zero at 8.10 eV, but with an ε₂ of 2.3 that is too damped to count as a plasmon. With such a loss a zero counts only if its width is under a fifth of its energy, and this one's width is more than that energy. That polarisation has no plasmon up to 22 eV.", "For light polarised along c, the ε₂ of the transitions between bands is already over 1 at 0.3 eV, the lowest energy that is looked at, so no onset is given.", "At 633 nm, depending on the polarisation, it reflects 80% along a, 72% along b and 77% along c, a contrast of 8 points.", "The absorption of a small sphere of it in water has no strong, clear peak between 0.5 and 5 eV, but rises to 111 μm² per μm³ by 5 eV. The sphere's plasmon needs ε₁ near −3.5 and a small ε₂.", "From 7.44 eV to 8 eV, the highest that is looked at, ε₁ is negative for one polarisation and positive for another. But to count as hyperbolic it has to be larger in size than ε₂ in both, and no such range is 0.05 eV wide. Within that stretch it comes nearest at 7.95 eV, where ε is 0.08 + 2.3i along a, 0.09 + 2.2i along b and −0.09 + 2.3i along c."]}, "run_times": {"this_property": ["r²SCAN single point with independent-particle optics (10 atoms, 480 k-points, 240-point k-mesh for the optics, 141 bands, k·p interpolation between the k-points): 1.7 min on 4 vCPUs (AMD EPYC)."]}}